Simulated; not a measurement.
{"material": "amorphous SiO₂/largely crystalline HfO₂ with an oxide layer of 75% Mg and 25% Ba", "family": "dipole layers between amorphous silica and largely crystalline hafnia", "design": {"dopant": "Mg", "codopant": "Ba", "share": 25}, "added_cations_1e14_per_cm2": {"Ba": 1.81, "Mg": 5.44}, "method": "Learned potentials made this structure. NEP89 quenched the two films, and PET-MAD relaxed them, and then, with every mass set to 25 u, melted the middle of the stack at 5000 K, held it at 3200 K for 4.5 ps, cooled it to 1400 K in 9 ps and then to 100 K, and relaxed it. r²SCAN at 500 eV (PAW, Γ point, dipole correction) then relaxed it for up to 12 steps, towards 0.12 eV/Å. Atoms tagged 0 stayed where the potentials put them, and those tagged 2 moved as one body. The undoped stacks' and crystalline oxides' values were calculated beforehand in the DFT code, with the same PAW files. A threshold shift is the vacuum step of a blank, which is the same stack with a layer of HfO₂, less this stack's.", "check_against_measurements": "This method missed its check: for six elements, differences between mean shifts were 0.32 V off, where 0.25 was allowed and predicting no change gives 0.44. That supports a large change's direction, and not its size. The other quantities are unchecked. No measured shift was compared for Ba.", "limits": "There is no silicon channel, gate metal or fixed charge, and the layer was put at the interface by hand. The potentials have no explicit long-range electrostatics. PET-MAD's energies favour large dipoles more than r²SCAN's do, so it probably exaggerates differences between layers. The slab's free faces can set its gap. The melt's height is fixed by an assumed volume for each oxide, which the added thickness mostly repeats.", "note": "This is one small glass. Its step scatters from glass to glass by 0.6 to 1.2 V, depending on the layer, so only the mean of many is a prediction. A state's shares are as the DFT code divides it among the atoms, and another division would give other shares.", "zero_of_the_shifts": "The blank only adds HfO₂ to HfO₂, which should shift nothing, yet its vacuum step lies 0.26 ± 0.05 V from that of the stack with no layer, for an unknown cause. So the zero of these shifts is unsure by about that much, and those from the blank were mostly more negative than the measured ones.", "threshold_shift_of_all_cells_V": {"mean": -0.705, "standard_error": 0.079, "cells": 128, "mean_from_the_stack_with_no_layer": -0.441}, "r2SCAN": {"vacuum_step_hafnia_less_silica_eV": -1.346, "slab_gap_eV": 3.632, "highest_filled_state_shares": {"Si": 0.03, "O": 0.95, "Hf": 0.0, "Mg": 0.02, "Ba": 0.0}, "lowest_empty_state_shares": {"Si": 0.0, "O": 0.39, "Hf": 0.61, "Mg": 0.0, "Ba": 0.0}, "threshold_shift_V": -0.629, "largest_force_left_eV_per_angstrom": 0.108, "dopants": {"Ba": {"effective_coordination_number": 6.37, "oxygen_bond_angstrom": 2.771, "share_of_its_oxygens_on_Si": 0.67, "share_of_its_oxygens_on_Hf": 0.67}, "Mg": {"effective_coordination_number": 3.72, "oxygen_bond_angstrom": 2.005, "share_of_its_oxygens_on_Si": 0.62, "share_of_its_oxygens_on_Hf": 0.48}}, "Si_O_Si_bridges": 39, "oxygens_on_one_Si": 18, "O_O_bonds": 0}, "structure_from_the_learned_potentials": {"cell_angstrom": [10.5, 10.5, 29.0], "elements": "Si Si O O O Si O Si Si O O Si O O Si O O O O O O Si O O Si Si Si Si O O O Si O O O O Si O Si O O O O O Si O O O Si O O Si O Si O O Si O O O Si O Si O O O O O Si O Si O O O O Hf O Hf O Hf O O Hf O Hf Hf O O Hf O O O Hf O Hf O Hf O O O Hf O Hf O Hf Hf O Hf O O O O O O O O O O O O Hf O O O O Hf Hf O O Hf O O O Hf Hf Hf O Hf O O Hf O O O O O Mg Mg Ba O Mg Mg Ba Mg Mg O O O O O", "tags": "0110110001000111101101101011110110011101111111001001001110100000110001002121111122221222211212122111112211122121112121212212121212222122211122111111111111111111", "positions_angstrom": [[5.265, 9.789, 6.45], [7.54, 5.747, 9.44], [2.752, 9.395, 15.766], [4.364, 3.748, 6.854], [8.618, 5.31, 10.599], [1.198, 5.339, 12.903], [2.082, 4.79, 7.505], [4.171, 7.804, 8.463], [0.012, 1.104, 7.176], [4.415, 10.206, 11.811], [4.382, 6.175, 8.182], [0.307, 8.926, 6.185], [2.952, 1.602, 7.66], [0.887, 6.616, 13.783], [8.614, 8.943, 11.339], [6.497, 2.672, 11.043], [7.296, 5.16, 14.888], [5.263, 8.869, 7.827], [9.997, 3.123, 11.261], [7.394, 9.916, 11.132], [6.665, 4.502, 8.975], [4.119, 8.496, 11.664], [1.816, 2.96, 9.441], [0.81, 10.486, 6.288], [0.278, 0.004, 13.096], [8.231, 9.89, 6.422], [3.637, 0.175, 16.203], [6.672, 6.862, 11.847], [2.015, 4.336, 15.93], [1.775, 0.174, 12.502], [0.596, 0.721, 8.675], [6.984, 4.232, 13.56], [8.316, 3.373, 13.28], [3.448, 6.298, 5.814], [4.139, 8.991, 5.524], [8.048, 7.665, 12.305], [3.093, 0.732, 11.787], [6.545, 5.373, 12.48], [2.056, 1.378, 8.993], [2.89, 8.182, 12.571], [9.275, 8.278, 10.006], [0.371, 9.738, 14.496], [6.602, 6.808, 10.239], [5.85, 7.324, 16.681], [10.041, 4.591, 10.549], [3.443, 2.207, 12.27], [1.498, 8.148, 5.394], [10.365, 4.466, 8.981], [9.807, 2.984, 12.871], [6.758, 9.815, 5.763], [2.825, 8.132, 7.604], [5.729, 3.517, 9.926], [8.307, 6.558, 8.274], [2.994, 7.885, 5.997], [4.035, 8.136, 10.056], [2.808, 0.657, 10.173], [3.074, 5.544, 16.134], [8.932, 0.849, 6.813], [9.841, 9.676, 12.091], [9.318, 9.075, 5.496], [3.603, 5.219, 7.074], [0.397, 2.699, 7.066], [4.455, 2.186, 7.461], [5.073, 0.924, 6.624], [4.454, 4.344, 10.356], [0.736, 5.4, 11.298], [5.297, 2.321, 8.86], [10.45, 8.149, 7.603], [1.056, 3.74, 8.175], [5.464, 7.822, 12.338], [9.045, 8.014, 8.433], [8.076, 9.159, 7.855], [2.087, 5.658, 23.546], [7.575, 4.794, 17.656], [9.082, 5.658, 23.543], [9.236, 8.484, 18.211], [0.35, 9.848, 17.751], [3.985, 5.78, 19.496], [3.91, 10.102, 17.783], [7.297, 0.729, 19.307], [9.076, 2.848, 23.602], [2.081, 0.407, 23.552], [0.334, 1.699, 23.18], [0.337, 0.446, 21.597], [5.948, 5.181, 16.401], [9.089, 9.536, 22.083], [9.087, 0.409, 23.554], [0.333, 3.172, 21.794], [3.834, 6.947, 23.179], [5.507, 1.701, 19.411], [7.307, 9.482, 18.132], [5.584, 8.097, 23.606], [7.332, 5.494, 19.503], [5.58, 0.407, 23.539], [2.094, 8.507, 17.646], [7.342, 0.44, 21.596], [2.085, 4.285, 22.075], [4.268, 5.372, 15.044], [2.068, 9.828, 19.902], [2.126, 4.954, 19.873], [5.491, 8.471, 18.276], [8.009, 0.603, 15.123], [9.08, 4.283, 22.077], [7.32, 5.694, 21.596], [0.197, 5.601, 19.442], [3.849, 0.723, 19.562], [10.398, 1.937, 16.812], [5.577, 4.287, 22.079], [2.087, 2.849, 23.603], [9.046, 4.41, 19.995], [2.084, 8.1, 23.604], [3.53, 7.66, 18.734], [2.055, 1.817, 18.965], [5.523, 4.516, 19.956], [7.339, 8.418, 21.794], [9.244, 9.705, 19.934], [5.58, 5.655, 23.557], [0.632, 7.292, 18.364], [3.822, 0.438, 21.591], [0.169, 4.287, 17.952], [5.585, 9.529, 22.075], [5.577, 2.848, 23.603], [5.426, 9.739, 19.96], [3.836, 8.414, 21.786], [9.043, 8.145, 16.318], [3.829, 1.698, 23.172], [1.555, 2.813, 17.201], [3.832, 3.162, 21.778], [0.22, 4.142, 13.564], [7.334, 6.947, 23.18], [0.337, 8.418, 21.784], [0.339, 5.695, 21.592], [7.327, 3.168, 21.784], [0.332, 0.547, 19.473], [0.337, 6.951, 23.174], [2.086, 9.535, 22.077], [3.839, 5.691, 21.595], [6.519, 1.748, 15.763], [5.866, 6.94, 19.438], [8.849, 6.843, 19.272], [7.33, 1.701, 23.175], [9.09, 8.097, 23.606], [5.136, 0.281, 15.579], [10.206, 1.515, 13.365], [2.669, 4.73, 12.799], [5.889, 3.099, 13.943], [2.879, 3.781, 11.106], [1.895, 8.267, 14.23], [7.071, 8.744, 14.756], [7.481, 1.736, 17.545], [9.833, 0.266, 15.859], [3.989, 3.703, 13.788], [9.914, 5.765, 15.718], [8.962, 3.075, 18.066], [6.188, 0.817, 11.117], [5.528, 3.299, 16.517], [3.931, 5.257, 17.536], [2.864, 1.572, 16.221], [9.164, 1.693, 19.48], [2.282, 6.97, 16.232]]}, "structure_after_r2SCAN": {"cell_angstrom": [10.5, 10.5, 29.0], "elements": "Si Si O O O Si O Si Si O O Si O O Si O O O O O O Si O O Si Si Si Si O O O Si O O O O Si O Si O O O O O Si O O O Si O O Si O Si O O Si O O O Si O Si O O O O O Si O Si O O O O Hf O Hf O Hf O O Hf O Hf Hf O O Hf O O O Hf O Hf O Hf O O O Hf O Hf O Hf Hf O Hf O O O O O O O O O O O O Hf O O O O Hf Hf O O Hf O O O Hf Hf Hf O Hf O O Hf O O O O O Mg Mg Ba O Mg Mg Ba Mg Mg O O O O O", "tags": "0110110001000111101101101011110110011101111111001001001110100000110001002121111122221222211212122111112211122121112121212212121212222122211122111111111111111111", "positions_angstrom": [[5.265, 9.789, 6.45], [7.528, 5.756, 9.436], [2.527, 9.109, 15.877], [4.364, 3.748, 6.854], [8.604, 5.341, 10.596], [1.215, 5.288, 12.906], [2.082, 4.79, 7.505], [4.171, 7.804, 8.463], [0.012, 1.104, 7.176], [4.371, 10.199, 11.833], [4.382, 6.175, 8.182], [0.307, 8.926, 6.185], [2.952, 1.602, 7.66], [0.86, 6.52, 13.841], [8.59, 8.954, 11.329], [6.516, 2.685, 11.044], [7.071, 5.139, 14.988], [5.263, 8.869, 7.827], [9.895, 3.127, 11.256], [7.393, 9.949, 11.1], [6.665, 4.502, 8.975], [4.062, 8.495, 11.661], [1.818, 2.96, 9.44], [0.81, 10.486, 6.288], [0.196, 0.01, 13.101], [8.231, 9.89, 6.422], [3.373, -0.082, 16.321], [6.639, 6.874, 11.836], [1.786, 4.089, 16.065], [1.72, 0.234, 12.578], [0.596, 0.721, 8.675], [6.914, 4.239, 13.608], [8.358, 3.54, 13.413], [3.448, 6.298, 5.814], [4.139, 8.991, 5.524], [7.995, 7.696, 12.301], [3.046, 0.725, 11.819], [6.544, 5.408, 12.524], [2.056, 1.378, 8.993], [2.819, 8.208, 12.563], [9.249, 8.264, 10.007], [0.256, 9.719, 14.49], [6.571, 6.807, 10.23], [5.601, 7.084, 16.829], [10.01, 4.591, 10.544], [3.431, 2.198, 12.29], [1.498, 8.148, 5.394], [10.365, 4.466, 8.981], [9.762, 2.986, 12.869], [6.758, 9.815, 5.763], [2.825, 8.132, 7.604], [5.738, 3.514, 9.922], [8.307, 6.558, 8.274], [2.994, 7.885, 5.997], [4.003, 8.147, 10.051], [2.764, 0.659, 10.204], [2.829, 5.306, 16.294], [8.932, 0.849, 6.813], [9.861, 9.645, 12.046], [9.318, 9.075, 5.496], [3.603, 5.219, 7.074], [0.397, 2.699, 7.066], [4.455, 2.186, 7.461], [5.073, 0.924, 6.624], [4.462, 4.335, 10.347], [0.698, 5.374, 11.324], [5.297, 2.321, 8.86], [10.45, 8.149, 7.603], [1.056, 3.74, 8.175], [5.4, 7.802, 12.33], [9.045, 8.014, 8.433], [8.076, 9.159, 7.855], [1.788, 5.436, 23.662], [7.231, 4.458, 17.785], [8.783, 5.436, 23.659], [8.95, 8.253, 18.289], [0.062, 9.646, 17.846], [3.694, 5.532, 19.619], [3.65, 9.861, 17.899], [6.984, 0.479, 19.393], [8.776, 2.626, 23.718], [1.782, 0.185, 23.668], [0.034, 1.477, 23.296], [0.038, 0.224, 21.713], [5.711, 4.968, 16.483], [8.79, 9.315, 22.199], [8.788, 0.187, 23.67], [0.033, 2.95, 21.91], [3.535, 6.725, 23.294], [5.206, 1.469, 19.501], [7.022, 9.228, 18.236], [5.285, 7.875, 23.722], [7.034, 5.224, 19.619], [5.281, 0.185, 23.655], [1.811, 8.269, 17.799], [7.043, 0.218, 21.712], [1.786, 4.063, 22.191], [4.0, 5.233, 15.167], [1.778, 9.586, 20.006], [1.828, 4.713, 19.98], [5.208, 8.206, 18.426], [7.762, 0.363, 15.129], [8.78, 4.061, 22.193], [7.021, 5.472, 21.712], [-0.108, 5.36, 19.536], [3.552, 0.495, 19.669], [10.079, 1.763, 16.801], [5.278, 4.065, 22.195], [1.788, 2.628, 23.719], [8.755, 4.183, 20.122], [1.785, 7.878, 23.72], [3.256, 7.417, 18.873], [1.715, 1.577, 19.072], [5.222, 4.268, 20.083], [7.04, 8.196, 21.91], [8.955, 9.451, 20.044], [5.28, 5.433, 23.673], [0.343, 7.11, 18.563], [3.523, 0.216, 21.707], [-0.133, 4.069, 18.035], [5.286, 9.307, 22.191], [5.278, 2.626, 23.719], [5.15, 9.527, 20.073], [3.536, 8.192, 21.902], [8.852, 7.941, 16.376], [3.53, 1.476, 23.288], [1.246, 2.565, 17.287], [3.532, 2.94, 21.894], [0.326, 4.016, 13.544], [7.034, 6.725, 23.296], [0.038, 8.196, 21.9], [0.04, 5.473, 21.707], [7.028, 2.946, 21.9], [0.032, 0.299, 19.592], [0.038, 6.729, 23.29], [1.787, 9.314, 22.193], [3.539, 5.469, 21.711], [6.276, 1.507, 15.79], [5.586, 6.697, 19.594], [8.523, 6.568, 19.26], [7.031, 1.479, 23.29], [8.79, 7.875, 23.722], [4.855, 0.073, 15.658], [10.023, 1.477, 13.329], [2.706, 4.747, 12.764], [5.857, 3.05, 13.886], [2.896, 3.768, 11.099], [1.74, 8.245, 14.186], [6.802, 8.47, 14.884], [7.138, 1.459, 17.592], [9.594, 0.044, 15.887], [3.94, 3.65, 13.8], [9.807, 5.58, 15.716], [8.652, 2.821, 18.084], [6.168, 0.834, 11.168], [5.229, 3.079, 16.393], [3.726, 4.995, 17.662], [2.541, 1.279, 16.367], [8.855, 1.442, 19.51], [1.981, 6.681, 16.492]]}, "run_times": ["melt and quench of 2 cells with the learned potential PET-MAD, 64 runs (160 atoms): 1,922 to 4,741 s each on 4 vCPUs (AMD EPYC, Intel Xeon).", "r²SCAN relaxation, 128 runs (160 atoms): 96 to 1,049 s each on 16 vCPUs (AMD EPYC, Intel Xeon).", "HSE06 single point, 4 runs (160 atoms): 416 to 700 s each on 16 vCPUs (AMD EPYC, Intel Xeon)."]}